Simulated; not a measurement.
{"formula": "BiMnTeO6", "space_group": "P2_1/c", "property": "magnetic ground state among collinear orders", "method": {"name": "r²SCAN+U (U = 1.7 eV on Mn)", "program": "dft", "known_error": "On oxides and halides with a U in our tests, it told rightly whether a magnet has a net moment or is an antiferromagnet in 158 of 184, missed measured ordered moments by 0.3 μB on average, and gave an order to 10 of 11 that really have none. Its competing phases and elements may have used any of our builds. Put on one zero, their energies agreed within 0.13 meV per atom in nine of ten, but about one magnetic run in fifty ended in another state."}, "notes": ["The moments are spins alone, and a site's is that within a sphere whose radius is about 0.4 of its atom's shortest bond.", "A label such as O2 counts that element's sites, in the structure's order.", "The values with spin–orbit coupling rest on a further run, with no atom moved and the spins started along c. All the others leave it out.", "In our tests on oxides, the gap in r²SCAN with a U missed measured ones by 0.5 eV on average, and was about as often too wide as too narrow."], "caution": "Some of these results are doubtful; see the notes after them.", "structure": {"cell": {"a": 5.182, "b": 9.108, "c": 9.972, "beta": 90.09}, "sites": [["Bi", "4e", 0.2408, 0.2392, 0.5003], ["Mn", "4e", 0.2759, 0.585, 0.7454], ["Te", "4e", 0.2358, 0.5838, 0.2659], ["O", "4e", 0.0419, 0.0492, 0.6534], ["O", "4e", 0.0652, 0.0814, 0.1242], ["O", "4e", 0.1295, 0.748, 0.1551], ["O", "4e", 0.3977, 0.7326, 0.3728], ["O", "4e", 0.404, 0.0775, 0.8624], ["O", "4e", 0.4622, 0.0579, 0.3453]], "relaxed_in": "r²SCAN+U (U = 1.7 eV on Mn)", "starting_structure": "a calculated one from the Open Quantum Materials Database"}, "values": {"magnetic_order": "antiferromagnetic", "kind_of_order_is_decided_in_this_method": true, "net_moment_μB_per_formula_unit": 0.0, "site_moments_μB": {"Mn": [3.32, -3.32], "O2": [0.04, -0.04], "O4": [0.04, -0.04]}, "with_spin_orbit": {"sizes_of_spin_moments_μB": {"Mn": 3.32}}, "without_it_on_the_same_k_points": {"sizes_of_spin_moments_μB": {"Mn": 3.32}}, "list_of_orders": [{"order": "the ground state's order (spins opposed in all of the Mn–Mn pairs at 5.11 Å, none at 5.18 Å and all at 5.64 Å)", "energy_meV_per_magnetic_atom": -0.7}, {"order": "spins opposed in none of the Mn–Mn pairs at 5.11 Å, all at 5.18 Å and all at 5.64 Å", "energy_meV_per_magnetic_atom": -0.7}, {"order": "spins opposed in none of the Mn–Mn pairs at 5.11 Å, all at 5.18 Å and none at 5.64 Å", "energy_meV_per_magnetic_atom": -0.1}, {"order": "parallel spins", "energy_meV_per_magnetic_atom": 0}]}, "ground_state": {"method": "r²SCAN+U", "program": "dft", "energy_above_hull_meV_per_atom": 0}, "notes_on_the_results": {"notes": ["By their coarse meshes of k-points, the list's energies can be several meV off.", "The lowest orders that were compared lie within 1 meV per magnetic atom of each other, so in this method the crystal would order only below about 10 K, if at all, unless other pairs of spins couple more strongly.", "Spins are opposed in all of the Mn–Mn pairs at 5.11 Å and in none at 5.18 Å. The spins form alternating (100) layers, 2.3 to 2.9 Å apart.", "This is the lowest state found from 13 collinear starts. The list's distances and energies, per Mn, are from rougher runs with fewer k-points, on the structure relaxed from parallel spins. With the full k-points, and relaxed only where that promised a gain, this state lies 0.7 meV per Mn below parallel spins. Relaxing this order promised next to no gain, so its structure is the one to which the parallel start relaxed. The list leaves out further states, from 0.0 up.", "The electrons with a U may settle in several states, and this is the lowest that a search found in this cell."]}}